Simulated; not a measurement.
{"formula": "CaNiRhSi2", "space_group": "I-4m2", "property": "relaxed structure and formation energy", "method": {"name": "r²SCAN", "program": "dft", "known_error": "On alloys and other crystals with few anions or none in our tests, it missed measured formation enthalpies by 0.05 eV per atom and volumes by 1.5% on average. Its competing phases and elements may have used any of our builds. Put on one zero, their energies agreed within 0.13 meV per atom in nine of ten, but about one magnetic run in fifty ended in another state."}, "notes": ["A learned potential took the relaxation's first steps, and DFT finished it. No distortion of lower symmetry was looked for, except any that an order of spins or orbitals brings, so the crystal may be unstable against one.", "The hull is built from a list of measured and predicted phases of these elements, in the same method. Most of those were relaxed by a learned potential and then loosely by DFT, which in a few left the potential's cell as it was.", "In our tests the cohesive energies of 22 transition metals missed by 0.4 eV per atom on average, and a compound carries its elements' errors in proportion.", "The states at the Fermi level are averaged over about 0.1 eV.", "The formation energy is relative to fcc Ca, ferromagnetic fcc Ni, fcc Rh and diamond Si.", "Our list of phases has no other structure of this formula, so none was compared."], "structure": {"cell": {"a": 3.986, "c": 9.98}, "sites": [["Ca", "2a", 0, 0, 0], ["Ni", "2c", 0, 0.5, 0.25], ["Rh", "2d", 0, 0.5, 0.75], ["Si", "4e", 0, 0, 0.3744]], "relaxed_in": "r²SCAN", "before_relaxation": {"source": "a calculated one, made by putting other elements into a structure from the Materials Project or the Crystallography Open Database and relaxing it with the learned potential PET-OMat", "space_group": "I-4m2", "cell": {"a": 3.99, "c": 10.093}, "sites": [["Ca", "2a", 0, 0, 0], ["Ni", "2c", 0, 0.5, 0.25], ["Rh", "2d", 0, 0.5, 0.75], ["Si", "4e", 0, 0, 0.3764]]}}, "values": {"formation_energy_eV_per_atom": -0.815, "energy_above_hull_meV_per_atom": 34, "cohesive_energy_eV_per_atom": 5.12, "band_gap_eV": 0.0, "states_at_fermi_level_per_eV_per_atom": 0.55, "unenhanced_sommerfeld_coefficient_mJ_per_K2_per_mol_of_atoms": 1.31, "density_g_per_cm3": 5.4, "volume_Å3_per_atom": 15.85, "magnetic_order": "none", "dimensions_of_bonding": 3, "is_polar": false, "nearest_neighbours_Å": {"Ni–Si": 2.35, "Rh–Si": 2.35, "Ca–Si": 3.08}, "neighbours": {"Ca": "8 Si at 3.08 Å, 4 Ni at 3.19 Å and 4 Rh at 3.19 Å", "Ni": "4 Si at 2.35 Å, 4 Rh at 2.82 Å and 4 Ca at 3.19 Å", "Rh": "4 Si at 2.35 Å, 4 Ni at 2.82 Å and 4 Ca at 3.19 Å", "Si": "2 Ni at 2.35 Å, 2 Rh at 2.35 Å, 1 Si at 2.51 Å and 4 Ca at 3.08 Å"}, "shortest_distances_of_other_pairs_Å": {"Ca–Ca": 3.99, "Ni–Ni": 3.99, "Rh–Rh": 3.99}, "lowest_mixture_of_other_formulas": [{"formula": "CaNi2Si2", "space_group": "I4/mmm", "share_of_atoms": 0.5, "formation_energy_eV_per_atom": -0.653, "structure_is_from": "the Materials Project"}, {"formula": "CaRh2Si2", "space_group": "I4/mmm", "share_of_atoms": 0.5, "formation_energy_eV_per_atom": -1.046, "structure_is_from": "the Materials Project"}], "energy_above_that_mixture_meV_per_atom": 34}, "notes_on_the_results": {"notes": ["No lower state came from starting with parallel or opposed spins. The first, coarse run had moments, which died in the relaxation."]}, "run_times": {"relaxation_and_ground_state": ["The learned potential PET-OMat, first guess at the structure, which DFT may not use (5 atoms): 8 s on 4 vCPUs (AMD EPYC).", "r²SCAN single point, 10 runs: from 6 s (5 atoms, 400 k-points, light settings) to 27 s (10 atoms, 200 k-points, spin-polarised, light settings) on 4 vCPUs (AMD EPYC), summing to 2.0 min.", "r²SCAN single point (10 atoms, 288 k-points, spin-polarised, light settings): 17 s on 16 vCPUs (AMD EPYC).", "r²SCAN relaxation, 2 runs (5 atoms, 512 k-points, spin-polarised, 6 steps): 33 to 39 s each on 4 vCPUs (AMD EPYC).", "r²SCAN single point with band energies (5 atoms, 576 k-points, bands at 284 k-points): 17 s on 4 vCPUs (AMD EPYC).", "Together these used 19 vCPU-minutes."]}}